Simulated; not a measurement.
{"material": "amorphous Ge₈In₅Te₆₉Se₁₈", "family": "selector and phase-change alloys", "design": {"base": "Te", "second": "Ge", "second_percent": 8, "third": "Se", "third_percent": 18, "fourth": "In", "fourth_percent": 5}, "nominal_atomic_percent": {"Ge": 8.0, "In": 5.0, "Se": 18.0, "Te": 69.0}, "method": "A learned potential (a NEP) made 4 melts of about 100 atoms at 1400 K. The DFT code then cooled them on r²SCAN+rVV10's own forces, from 1200 to 300 K at 14 K/ps under 0.3 GPa, at Γ, with large-core PAW datasets, a cutoff of 300 eV, a smearing of 0.15 eV, steps of 10 fs and a loose convergence of the electrons. It then relaxed the atoms and the volume at 0 K, with its usual datasets. The load was chosen to bring six trial glasses near their measured densities when a learned potential cooled them. So fast a quench leaves more disorder than a real glass has, and the composition may really crystallise or unmix. The DFT code calculated the cells in r²SCAN+rVV10 at Γ, without spin. A cell counts as relaxed if no force is over 0.15 eV/Å. A learned potential proposes how the ions follow a strain or a field, and directions in which it slides are pinned. That can leave one cell's modulus a fifth too high. The moduli are Voigt's averages, an upper bound. Neighbours are counted within 0.4 Å of the sum of their covalent radii but not across four-membered rings, and their means are over the atoms. The mean bond length averages each kind of bond's median. The formation energy is from the elements' crystals, in the same build and at the same cutoff but on their own k-meshes, with no correction. The electrons' responses are plain r²SCAN's. ε∞ and the Born charges are by perturbation theory, on a shifted 2×2×2 mesh. The spectrum is the DFT code's, of independent electrons on a 2×2×2 mesh, with the empty bands raised by HSE06's shift. Tauc's line is fitted where α is 100,000 to 400,000 per cm. The index is at 1550 nm, from that spectrum alone. The index leaves out the defects' absorption, below the Tauc gap or under 0.25 eV in r²SCAN. From that cut up to the foot of the range of Tauc's fit, or to 0.2 eV above the cut if that is higher, ε₂ is capped by a curve of Tauc's form, (1 − cut/E)², which is scaled to meet the spectrum there, so that ε₂ falls to zero with no step. That shape is a choice. The index's standard error holds the cut and the cap still. A nearly gapless cell's index can be a fifth from the others'. In plain r²SCAN the mean gap of the cells is 0.70 eV at Γ, but 0.53 eV on the spectrum's mesh, so a gap at Γ can overstate a cell's band gap.", "check_against_measurements": "None of these values has been checked against measurements.", "density_g_per_cm3": {"mean": 5.467, "standard_error": 0.022, "cells": 4}, "youngs_modulus_gpa": null, "refractive_index": {"mean": 4.052, "standard_error": 0.096, "cells": 4}, "static_dielectric_constant": {"mean": 25.957, "standard_error": 0.967, "cells": 3}, "tauc_gap_ev": {"mean": 0.812, "standard_error": 0.065, "cells": 4}, "mean_coordination": {"mean": 2.46, "standard_error": 0.026, "cells": 4}, "mean_bond_length_angstrom": {"mean": 2.714, "standard_error": 0.006, "cells": 4}, "formation_energy_ev_per_atom": {"mean": 0.003, "standard_error": 0.007, "cells": 4}, "reuss_lower_bound_on_youngs_modulus_gpa": null, "neighbours": {"Ge": {"Se": {"number": 1.656, "median_distance_angstrom": 2.381}, "Te": {"number": 2.031, "median_distance_angstrom": 2.64}}, "In": {"Se": {"number": 1.9, "median_distance_angstrom": 2.663}, "Te": {"number": 2.55, "median_distance_angstrom": 2.884}}, "Se": {"Ge": {"number": 0.736, "median_distance_angstrom": 2.381}, "In": {"number": 0.528, "median_distance_angstrom": 2.663}, "Se": {"number": 0.028, "median_distance_angstrom": 2.376}, "Te": {"number": 0.847, "median_distance_angstrom": 2.594}}, "Te": {"Ge": {"number": 0.236, "median_distance_angstrom": 2.64}, "In": {"number": 0.185, "median_distance_angstrom": 2.884}, "Se": {"number": 0.221, "median_distance_angstrom": 2.594}, "Te": {"number": 1.616, "median_distance_angstrom": 2.818}}}, "spectrum": {"note": "Near and below the gap it includes the defect states that so fast a quench leaves. There one cell's transition can dominate, and so coarse a mesh can exaggerate it.", "photon_energy_ev": [0.3, 0.8, 1.3, 1.8, 2.3, 2.8, 3.3, 3.8], "epsilon_2": [0.0, 1.079, 5.73, 13.404, 16.371, 16.574, 14.203, 10.831]}, "each_cells_hse06_gap_between_levels_at_gamma_ev": [0.57, 1.279, 1.095, 1.043], "hse06_shift_of_the_spectrum_ev": 0.341, "each_cells_refractive_index": [4.324, 3.923, 3.933, 4.013], "notes_on_the_results": {"why_null": "Values of youngs_modulus_gpa and reuss_lower_bound_on_youngs_modulus_gpa that aren't known to be sound are left out.", "remarks": ["Cell 1 gave no response to a field. Its gap in r²SCAN is under 0.25 eV, at Γ or on a 2×2×2 mesh, which is too narrow for a response to a field.", "HSE06's highest filled and lowest empty levels at Γ may be a defect's.", "HSE06's shift is how much further apart it puts the six levels on each side of the gap, on average, than r²SCAN does.", "Tauc's line is fitted to the cells' mean r²SCAN spectrum of independent electrons, raised by HSE06's shift, where α is 100,000 to 400,000 cm⁻¹.", "The cells that have a spectrum have a mean density of 5.467 g/cm³.", "The index depends on the place and the shape of its cut. With a linear ramp from 0.2 eV below the cut to 0.2 eV above it, in place of the cap, it would be 4.062."]}, "run_times": ["melt and quench on a learned NEP in LAMMPS, and an anneal on PET-MAD-S 1.6, of which only 4 hot melts are used here, 6 runs (98 to 102 atoms): 788 to 1,038 s each on 4 vCPUs (AMD EPYC).", "r²SCAN+rVV10 dynamics in the DFT code, for one of a quench's four stages, 16 runs (98 to 102 atoms): 200 to 308 s each on one H100.", "r²SCAN+rVV10 relaxation, 4 runs (98 to 102 atoms): 548 to 971 s each on 8 vCPUs (Intel Xeon).", "r²SCAN optical spectrum and HSE06 levels in the DFT code, 4 runs (98 to 102 atoms): 146 to 488 s each on 16 vCPUs (AMD EPYC, Intel Xeon).", "r²SCAN+rVV10 elastic constants in the DFT code, with the ions' moves proposed by the learned potential PET-MAD-S 1.6, 4 runs (98 to 102 atoms): 340 to 855 s each on 16 vCPUs (AMD EPYC, Intel Xeon).", "r²SCAN response to a field in the DFT code, 3 runs (98 to 102 atoms): 29 to 33 s each on one H100.", "r²SCAN+rVV10 force constants in the DFT code, along moves proposed by the learned potential PET-MAD-S 1.6, 3 runs (98 to 102 atoms): 172 to 261 s each on 16 vCPUs (AMD EPYC)."]}